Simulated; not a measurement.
{"formula": "Cs2ZnGe3S8", "space_group": "P2_1/c", "property": "the band gap in LAK, TASK, mTASK or HLE17, semilocal stand-ins for a hybrid", "method": {"name": "a meta-GGA made for gaps, starting from the crystal as relaxed in r²SCAN+rVV10", "program": "VASP 6.6.1", "settings": {"functional": "HLE17"}, "run_in": "HLE17", "in_general": "Each meta-GGA is self-consistent on the ground state's structure and magnetic order, without spin–orbit coupling. Against measured gaps, our mean signed errors for s–p semiconductors and for insulators over 4.5 eV were: TASK +0.1 and −0.5 eV, mTASK +0.4 and +0.5, LAK −0.2 and −2.4, HLE17 −0.3 and −1.7, and r²SCAN −0.6 and −2.5. All were low for oxides with empty d shells, and TASK averaged −0.7 in oxides and fluorides. VASP gives the levels, and our own scripts find the band edges. Any check in GPAW calls Libxc through a wrapper of our own for LAK and HLE17, and makes some of its PAW files afresh.", "caveats": ["HLE17's authors scaled its exchange and correlation empirically, partly to match semiconductors' measured band gaps, and this crystal may have been among those used."]}, "structure": {"cell": {"a": 7.254, "b": 16.974, "c": 15.147, "beta": 125.58}, "sites": [["Cs", "4e", 0.1738, 0.0588, 0.3909], ["Cs", "4e", 0.2118, 0.6523, 0.4404], ["Zn", "4e", 0.1977, 0.1462, 0.7375], ["Ge", "4e", 0.3107, 0.6467, 0.7697], ["Ge", "4e", 0.4689, 0.0217, 0.1966], ["Ge", "4e", 0.4718, 0.6843, 0.207], ["S", "4e", 0.1984, 0.6453, 0.8757], ["S", "4e", 0.1578, 0.5433, 0.6508], ["S", "4e", 0.157, 0.7501, 0.1521], ["S", "4e", 0.3261, 0.0333, 0.8474], ["S", "4e", 0.317, 0.2358, 0.3357], ["S", "4e", 0.3515, 0.1417, 0.12], ["S", "4e", 0.3463, 0.5638, 0.1297], ["S", "4e", 0.32, 0.1483, 0.6264]], "relaxed_in": "r²SCAN+rVV10", "starting_structure": "a calculated one from the Open Quantum Materials Database"}, "values": {"band_gap_in_HLE17_in_eV": 2.62, "excess_of_the_least_direct_gap_over_the_band_gap_in_HLE17_in_eV": 0.06}, "notes_on_the_results": {"notes": ["Band gap in HLE17, by VASP, on the structure that r²SCAN+rVV10 gave: 2.62 eV, indirect, from a point near k = (0.43, 0, −0.15) to Γ. The least direct gap is 2.67 eV, at Γ. Here k is in the reciprocal axes of the conventional cell.", "Band gap in r²SCAN+rVV10 itself, by our DFT code in the ground state: 2.41 eV, indirect, from a point near k = (0.5, 0, −0.72) to Γ."]}, "run_times": {"this_calculation": ["VASP, HLE17 ground state and band-edge search (56 atoms, 8 k-points): 3.0 h on 16 vCPUs (AMD EPYC)."]}}